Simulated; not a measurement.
{"formula": "CuMg2GaS4", "space_group": "I-42m", "property": "orbital make-up of the electronic states", "method": {"name": "r²SCAN, with Löwdin's projections of the states", "program": "our DFT code", "known_error": "In our tests on 61 crystals, our DFT code and VASP agreed within 0.05 eV on a centre and 1 point on a share nine times in ten, but another choice of orbitals often changes a share by 10 to 60% of itself, and typically moves a centre by 0.1 eV, or by 0.3 for an early metal's d and 0.7 for a metal's p."}, "notes": ["Our DFT code projects the states on free atoms' orbitals, made orthogonal by Löwdin's method, and our own script averages over energy, so counts and shares are approximate.", "A shell's centre is the mean energy of the middle 80% of its filled states, over all its element's atoms, and its marks are the means around their 10% and 90% points. Its count includes its share of the bonds, so a formally empty shell has one too.", "Energies are from the valence-band top, and states are counted down to −12 eV, or −17 for Ga 4s, Ga 4p and S 3p. A shell may have gaps between its marks, so its centre is a mean and needn't be a level. Weight in a distant band can pull a mark far out, and the centre too.", "The shares of the highest filled and the lowest empty state are means over any states that are degenerate with them. Those within 0.3 eV can differ, since a flatter band nearby can outweigh that state.", "The remaining notes are on the crystal's structure and ground state.", "r²SCAN puts Cu's and Ag's filled d levels too high, so such a compound's gap is typically 0.6 to 1.1 eV too narrow, and can close."], "caution": "Some of these results are doubtful; see the notes after them.", "values": {"filled_shells": {"Cu 3d": {"electrons_per_atom": 9.8, "centre_eV": -0.95, "lower_mark_eV": -3.0, "upper_mark_eV": -0.2}, "Ga 4s": {"electrons_per_atom": 1.0, "centre_eV": -8.34, "lower_mark_eV": -13.7, "upper_mark_eV": -5.5}, "Ga 4p": {"electrons_per_atom": 1.7, "centre_eV": null, "lower_mark_eV": null, "upper_mark_eV": -2.6}, "S 3p": {"electrons_per_atom": 5.1, "centre_eV": -3.21, "lower_mark_eV": -5.1, "upper_mark_eV": -1.3}}, "shares_within_0.3_eV_of_the_valence_band_top_percent": {"Cu 3d": 64, "S 3p": 31, "the rest": 4}, "shares_within_0.3_eV_of_the_conduction_band_bottom_percent": {"Ga 4s": 21, "S 3p": 14, "Cu 3d": 2, "Ga 4p": 1, "the rest": 62}, "shares_of_the_highest_filled_state_percent": {"Cu 3d": 54, "S 3p": 41, "the rest": 4}, "shares_of_the_lowest_empty_state_percent": {"Ga 4s": 21, "S 3p": 9, "Cu 3d": 2, "the rest": 68}}, "structure": {"cell": {"a": 5.492, "c": 10.922}, "sites": [["Cu", "2a", 0, 0, 0], ["Mg", "4d", 0, 0.5, 0.25], ["Ga", "2b", 0, 0, 0.5], ["S", "8i", 0.2464, 0.2464, 0.384]], "relaxed_in": "r²SCAN", "starting_structure": "a calculated one, made by putting other elements into a structure from the Materials Project or the Crystallography Open Database and relaxing it with the learned potential PET-OMat"}, "ground_state": {"method": "r²SCAN", "program": "our DFT code", "energy_above_hull_meV_per_atom": 38, "magnetic_order": "none"}, "notes_on_the_results": {"notes": ["Part of Ga 4p lies far down, among the s bands, which pull its lower mark down to −12.9 eV, and can pull its centre too, which comes out at −6.92 eV, so neither is given as a value.", "The rest of the states lies in shells that aren't named, such as most elements' outer s, or in no orbital, as between the atoms. At the conduction-band bottom it is so large that the named shells are a poor description. Most metals' empty p shells aren't projected on, so their neighbours' counts and shares take in part of that weight."]}, "run_times": {"this_property": ["Our DFT code, r²SCAN single point with density of states (8 atoms, 5×5×5 k-mesh, 12×12×12 k-mesh for the density of states): 13 s on 16 vCPUs (AMD EPYC)."]}}